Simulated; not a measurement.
{"formula": "CuNiSnO4", "space_group": "Imma", "property": "altermagnetism and spin splitting", "method": {"name": "r²SCAN+U (U = 3 eV on Cu and 2.4 eV on Ni)", "program": "dft", "known_error": "Its classing of a given order agreed with a second analysis for all 137 antiferromagnets in our tests, so it is as sure as the calculated order and structure."}, "notes": ["The values leave out spin–orbit coupling.", "The remaining notes are on the crystal's structure and ground state.", "In our tests on ten oxides and oxychlorides of divalent Cu, the gap in r²SCAN with a U missed measured ones by 0.4 eV on average, and was from 1.0 too narrow to 0.4 too wide.", "r²SCAN+U can choose the wrong magnetic order, or give one to a crystal that really has none.", "Where Cu is beyond divalent, the gap and the moments can be false: r²SCAN with a U gave both to LaCuO₃, whose films are paramagnetic metals (Wang et al., arXiv:2504.07369, 2025)."], "values": {"is_altermagnet": false, "largest_spin_moment_within_a_sphere_μB": 1.68, "best_other_order_less_best_altermagnet_meV_per_magnetic_atom": -14}, "structure": {"cell": {"a": 6.118, "b": 6.34, "c": 8.102}, "sites": [["Cu", "4e", 0, 0.25, 0.6439], ["Ni", "4c", 0.25, 0.25, 0.25], ["Sn", "4a", 0, 0, 0], ["O", "8h", 0, 0.0294, 0.2508], ["O", "8i", 0.2237, 0.25, -0.0066]], "relaxed_in": "r²SCAN+U (U = 3 eV on Cu and 2.4 eV on Ni)", "starting_structure": "a calculated one from the Alexandria database"}, "ground_state": {"method": "r²SCAN+U", "program": "dft", "energy_above_hull_meV_per_atom": 87, "magnetic_order": "antiferromagnetic"}, "notes_on_the_results": {"notes": ["In the calculated order, spins are parallel out to 3.51 Å, and opposed in all of the Cu–Ni pairs at 3.54 Å and in none at 3.62 Å. The real crystal's pattern can be another.", "It isn't an altermagnet, since a translation takes one spin's atoms to the other's, which makes the two spins' bands the same at every k-point. Of the orders that were searched, the best altermagnet lies 14 meV per Cu or Ni atom higher. That compares the best order of each sort on the structure and k-points of the search's rougher runs, and so leaves out what each gains by relaxing."]}}